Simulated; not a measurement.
{"formula": "InGaO3", "space_group": "R-3", "property": "point defect", "of": {"defect": "interstitial H"}, "method": {"name": "HSE06 supercell at one k-point, with the atoms held where r²SCAN left them after a search in PBEsol, and corrected for its size", "program": "VASP 6.6.1, with our DFT code for the band gap and the permittivities, and pydefect 0.10.1 for the correction", "known_error": "Hydrogen's levels were 0.09 eV from measured ones on average in eight semiconductors, though in wide gaps it came out deep where a shallow state is also seen."}, "notes": ["Charges from +1 to −1 were calculated, in a supercell of 80 atoms whose images lie 10.5 Å apart. There, at one mean-value k-point, away from Γ, VASP relaxed ten defect structures with PBEsol, and then, with r²SCAN, the best at each charge that the defect held. A relaxation stops, often at its first step in the second functional, once it is predicted to gain under 4 meV more in the first or 8 meV in the second, and that gain is counted. One that runs out of steps may have up to 50 meV left. The size correction (after Kumagai and Oba) uses a static permittivity of 12.1 to 16.2 by axis.", "Only its likeliest places were calculated, so a lower one may have been missed. Only the nearest neighbours are listed, so longer bonds may be left out.", "The remaining notes are on the crystal's structure and ground state.", "The gap of an oxide of Zn, Cd, In or tetravalent Sn in r²SCAN is often half the real one."], "caution": "Some of these results are doubtful; see the notes after them.", "values": {"host_band_gap_eV": 3.42, "stable_charges": [1, 0], "transition_levels": [{"charges": "+1/0", "above_valence_band_eV": 3.4, "below_conduction_band_eV": 0.02, "kind": "shallow donor"}]}, "structure": {"cell": {"a": 5.226, "c": 14.113}, "sites": [["In", "6c", 0, 0, 0.1382], ["Ga", "6c", 0, 0, 0.3504], ["O", "18f", 0.0223, 0.3797, 0.9216]], "relaxed_in": "r²SCAN", "starting_structure": "a calculated one from the Alexandria database"}, "ground_state": {"method": "r²SCAN", "program": "our DFT code", "energy_above_hull_meV_per_atom": 44, "magnetic_order": "none"}, "notes_on_the_results": {"notes": ["VASP then ran HSE06 on two of the defect's structures and on the perfect cell, with the atoms held. Those are the states that were stable in r²SCAN or might become so, and the hybrid hasn't tested any other charge. The valence-band top is the perfect cell's highest level, moved by r²SCAN's step from its k-point to the true top, and the gap of 3.4 eV is HSE06's by our DFT code.", "As the Fermi level rises through the gap, the defect's charge goes from +1 to 0. (+1/0) is shallow: no deeper state of its electron was found, and a hydrogen-like model with a calculated band mass of 0.22 free-electron masses binds it by roughly 0.017 eV. No negative state was found to be stable in the gap.", "Counting from the valence-band top, the study from r²SCAN's energies, in the same gap, has (+1/0) shallow, about 0.017 eV from the conduction-band bottom by a hydrogen-like model.", "At a charge of +1, it has 1 O at 0.99 Å.", "In HSE06 some of the charge is in a band at a charge of 0, so that state is left out.", "These further numbers aren't settled. A state at a charge of 0 isn't counted, since some of the charge is in a band. If it is counted, then by HSE06's own states, at +1 and 0, (+1/0) lies 0.77 eV inside the conduction band. The energy of so spread an electron depends on the cell. At its one k-point, the perfect crystal's lowest empty level lies 1.06 eV above the conduction-band bottom, and the electron gains up to 0.15 eV by exchange with itself.", "A shallow level's depth isn't the hybrid's own, since the model takes its mass and permittivity from the study in r²SCAN. HSE06 often makes so wide a gap too narrow, by a few tenths of an eV or, in the widest, by over 2 eV, so levels may lie further from one edge or both than is given, and one just inside the true gap may be missed.", "The remaining notes are on the crystal's structure and ground state.", "The crystal lies 44 meV per atom above another structure of this formula, a measured one (COD 4031807) in space group P6_3/mmc."]}, "run_times": {"this_property": ["Our DFT code, r²SCAN single point (10 atoms, 98 k-points): 7 s on 4 vCPUs (AMD EPYC).", "Our DFT code, HSE06 single point with band energies (10 atoms, 98 k-points, bands at 3 k-points): 50 s on 16 vCPUs (AMD EPYC).", "Our DFT code, r²SCAN single point with band energies (10 atoms, 196 k-points, bands at 4 k-points): 9 s on 4 vCPUs (AMD EPYC).", "Our DFT code, r²SCAN DFPT Γ-point phonons, permittivity and Born charges with their ground state (10 atoms, 5×5×5 k-mesh, further k-points of its own for the field's response): 31 s on 16 vCPUs (AMD EPYC).", "pydefect, finite-size charge corrections, 11 runs: 2 to 3 s each on 4 vCPUs (AMD EPYC), summing to 23 s.", "Its runs, timed or not, include those on the perfect crystal, and the semilocal search for the defect's structures."]}}